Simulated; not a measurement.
{"formula": "LaTmO3", "space_group": "Pnma", "property": "Bader charges", "method": {"name": "r²SCAN, with Bader's analysis of the density", "program": "our DFT code", "known_error": "In our tests on ten compounds of lanthanides with 4f in the core, our DFT code's charge on the lanthanide was 0.03 to 0.08 e higher than VASP's, and no other element's differed by more."}, "notes": ["A Bader charge is not an oxidation state: in a salt it's usually smaller, and in an alloy it also counts how the atoms share the space.", "Our own script averages the atoms' charges, and gives any maximum of the density on a bond between two like atoms of a non-metal or metalloid to those atoms.", "The remaining notes are on the crystal's structure and ground state.", "Tm is calculated as trivalent, with its 4f electrons held in the core, so their moment and levels are left out. Its PAW file is pslibrary's, regenerated with an added f projector that was set by agreement with VASP.", "Tm's empty 4f level may really lie below the conduction band, and narrow the gap.", "The gap in r²SCAN is usually too narrow, unless a real 4f level lies inside it."], "caution": "The crystal's structure or ground state is in some doubt; see the notes after the results.", "values": {"mean_charges_e": {"La": 2.11, "Tm": 2.16, "O": -1.42}, "mean_basin_volumes_Å3": {"La": 18.7, "Tm": 11.9, "O": 14.3}}, "structure": {"cell": {"a": 6.017, "b": 8.394, "c": 5.828}, "sites": [["La", "4c", 0.0487, 0.25, 0.4854], ["Tm", "4a", 0, 0, 0], ["O", "4c", 0.4485, 0.25, 0.6212], ["O", "8d", 0.196, 0.5645, 0.6944]], "relaxed_in": "r²SCAN", "starting_structure": "a calculated one from the Materials Project"}, "ground_state": {"method": "r²SCAN", "program": "our DFT code", "energy_above_hull_meV_per_atom": 0, "magnetic_order_without_4f_moments": "none"}, "notes_on_the_results": {"notes": ["The remaining notes are on the crystal's structure and ground state.", "Learned potentials relaxed some other structures of this formula and put them higher, and DFT didn't calculate them, so one may still be lower."]}, "run_times": {"this_property": ["Our DFT code, r²SCAN single point with Bader charges (20 atoms, 144 k-points): 38 s on 4 vCPUs (AMD EPYC)."]}}